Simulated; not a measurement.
{"formula": "K2EuI4", "space_group": "Pbam", "property": "magnetic ordering temperature, exchange couplings and magnons", "method": {"name": "r²SCAN+U (U = 5.4 eV on Eu) linear response, with a classical Monte Carlo", "program": "The DFT code and UppASD 6.0.2", "known_error": "It gave 0.5 to 2.9 times the measured one, and came within a quarter for none."}, "notes": ["These values belong to the calculated collinear order, which may well not be the real one, and another order would have others.", "The spins are turned slightly, with all the electrons free to relax, and the energy is mapped on E = −Σ J e·e over pairs of unit vectors, so a positive J favours parallel spins.", "The model leaves out anisotropy, which can hold a collinear order against a small gain.", "The Curie–Weiss temperature is much rougher than an ordering temperature, and can have the wrong sign where couplings compete.", "A coupling's neighbours are the number of such pairs that an atom of its first site has, on average.", "With the same couplings, quantum spins S would have mean-field and Curie–Weiss temperatures (S + 1)/S times as large as these classical ones.", "The model leaves out the spins' dipolar energy, which matters where they order at a few kelvin.", "With a U the couplings and magnons may still be too strong. Classical spins order too low, which can hide that in the temperature.", "The values leave out spin–orbit coupling.", "The remaining notes are on the crystal's structure and ground state.", "r²SCAN can make the volume of a compound of divalent Eu 5% too small.", "r²SCAN puts europium's filled 4f states too high, so the real gap may be much wider than r²SCAN's.", "With spin–orbit coupling a gap in r²SCAN+rVV10 is usually too narrow, so it needn't be nearer the real one than the gap without.", "r²SCAN+rVV10 can choose the wrong magnetic order, or give one to a crystal that really has none."], "caution": "Some of these results are doubtful; see the notes after them.", "values": {"curie_temperature_K": null, "mean_field_temperature_K": null, "curie_weiss_temperature_K": 0.46, "model_keeps_the_order": false, "magnon_bandwidth_meV": null, "mean_spins_with_what_they_induce_μB": {"Eu": 7.0}, "chief_couplings": [{"pair": "Eu–Eu", "distance_Å": 4.85, "neighbours": 2, "J_meV": 0.07}]}, "structure": {"cell": {"a": 8.736, "b": 14.356, "c": 4.85}, "sites": [["K", "4g", 0.0912, 0.3187, 0], ["Eu", "2b", 0, 0, 0.5], ["I", "4g", 0.24, 0.0484, 0], ["I", "4h", 0.1282, 0.7911, 0.5]], "relaxed_in": "r²SCAN+rVV10", "starting_structure": "a guess, made by putting other elements into another crystal's structure, and relaxing or resizing it with learned potentials"}, "ground_state": {"method": "r²SCAN+rVV10", "program": "dft", "energy_above_hull_meV_per_atom": 3, "magnetic_order": "ferromagnetic", "kind_of_order_is_decided_in_this_method": false}, "notes_on_the_results": {"notes": ["Europium's couplings are weak, so they can be sensitive to the PAW data, to the U, and to the orbitals on which that acts, which here are orthogonalised pseudo-atomic ones.", "In this calculation it is an insulator.", "All of one atom's couplings add up to: Eu +0.12 meV. The model fades them out between 7 and 14 Å, and each sum is of the faded ones, though the chief couplings are given whole.", "Cooled in UppASD, the model ends in another collinear order, 0.02 meV per spin below this order. That gain is 24.4% of the cooled state's energy. In that state the Eu–Eu pairs at 8.40 Å that are parallel in this order have a mean cosine of −1.00, and the Eu–Eu pairs at 9.70 Å that are parallel in this order have a mean cosine of −0.60.", "In a classical Monte Carlo (UppASD) the cooled state orders at 0.25 K, against 0.61 K in mean field. Since that state isn't the collinear order that was calculated, neither of its temperatures is given as a value. Couplings from small turns may not hold so far from the calculated order, so they suggest only that turning some spins would lower it.", "The response is on a k-mesh of 30 points, with a smearing of 0.05 eV.", "The remaining notes are on the crystal's structure and ground state.", "The magnetic order is undecided, since the lowest states are too close to rank with confidence.", "The gap depends on the order: in r²SCAN+rVV10 and on the same k-points, another state, with opposed spins and no net moment, has a gap that is 0.07 eV wider."]}, "run_times": {"this_property": ["r²SCAN+U single point (14 atoms, 30 k-points, spin-polarised, light settings): 42 s on 4 vCPUs (Intel Xeon).", "r²SCAN+U single point with exchange couplings (14 atoms, 30 k-points, spin-polarised): 6.2 min on 8 vCPUs (Intel Xeon).", "UppASD, classical Heisenberg Monte Carlo temperature scan with the model's ground state (2 spins and 34 couplings per cell, supercells of some thousands of spins): 1.9 min on 2 vCPUs (AMD EPYC).", "Together these used 57 vCPU-minutes."]}}